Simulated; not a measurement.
{"what": "Decomposition of cyclo[CH2CH2CH2CH2CHCH] in the gas", "formula": "C6H10", "abbreviations": {"chd": "1,3-cyclohexadiene, C6H8"}, "about": "The first step by which one uncharged molecule falls into two, in the gas, which competes with atomic layer deposition. Routes of several steps, chains of radicals, reactions between molecules and those on surfaces weren't searched, and any of them can be far faster. The molecule is a precursor, a co-reactant or a possible by-product of a cycle that deposits a conductor, and may never have been made. Formulas show which atoms are joined, and no multiple bonds.", "method": {"program": "The DFT code, in Gaussian basis sets, with all electrons and scalar relativity (X2C), but for the values that are marked as in plane waves.", "search": "The learned potential OrbMol-v2 searched each species' shapes, conformers and spins. It also ranked the breaking of every bond outside a ring, and the usual eliminations, in which an atom or group moves through a ring of up to six to another that then leaves. It sought the saddles of up to six with low products. DFT followed the loss of each ligand from a metal, and what the potential found likeliest of the rest. Retro-ene steps, those that break two bonds of a ring, and most within one alkyl group weren't searched.", "structures": "The lowest few forms of each low spin, and the saddles, were relaxed in PBE0-D3(BJ), which also gave the harmonic vibrations. That used x2c-TZVPPall on C and H, and the energies' basis on other atoms.", "energies": "Single points on those structures, each with a search for lower electronic states, in x2c-TZVPPall (quadruple zeta from K on) with added diffuse functions, and with no counterpoise correction. Open shells are unrestricted, and so is a singlet where that lowers it. Each species has the spin that is lowest in ωB97M-V, which is the main method, and a saddle has the molecule's. ωB97M(2) is a double hybrid, which can fail badly for a partly filled d shell.", "CCSD(T)": "On restricted Hartree–Fock orbitals, in x2c-TZVPPall, plus MP2's change on going to x2c-QZVPPall with added diffuse functions. Hf to Hg instead have cc-pwCVTZ-PP and cc-pwCVQZ-PP, with core potentials. The valence is correlated, with any shells just under it. It isn't extrapolated to a complete basis.", "plane_waves": "Four functionals that are used on metals' surfaces are shown for comparison, and enter no rate. They are PAW single points on the same structures and spins, with 10 Å or more between periodic images, and cutoffs centred on 510 or 570 eV. RPBE has no dispersion, and optB88-vdW is close kin to rev-vdW-DF2, so their agreement shows little.", "thermal_terms": "An ideal gas of rigid rotors with unscaled harmonic vibrations, in one conformer. The entropy of modes under about 100 cm⁻¹ is damped by Grimme's formula. All the methods share these terms, and the spin–orbit shift.", "charges_and_bond_orders": "Intrinsic charges come from the DFT code's own form of intrinsic atomic orbitals, and bond orders are Wiberg–Mayer indices in similar orbitals.", "rates": "A channel with a saddle has transition-state theory's rate, with no tunnelling. One without is a rough ceiling, as no path was calculated: the equilibrium constant, times the rate at which its products would rejoin at every collision of hard spheres 5 Å across. That ceiling and kT/h cap every channel. A barrier to rejoining, a change of spin or the need to line up can make the real rate lower by powers of ten. Each is then slowed to 100 Pa of N2 by Lindemann and Hinshelwood's formula, with strong collisions and harmonic states. They're forward rates alone, and an error of 10 kJ/mol changes one 8-fold at 300 °C. The shared entropies' error can be tenfold too, and isn't in the spread."}, "check_against_measurements": "A check on 9 measured activation energies (of β-hydride elimination from alkyls of B, Al and Ga, and of the decay of SiH4, Si2H6 and GeH4) missed its marks, as only 5 gave a saddle in PBE0. With ωB97M-V added for such saddles, 9 of the same cases give one, and ωB97M-V is off by a mean of 10 kJ/mol (6.3%), and most on Si2H6, whose saddle lies under its products. Its changes between like molecules are 83% off, and too few are clear for a verdict. On 36 measured main-group bond enthalpies (nearly all to H, halogens or alkyls, and none of them to Ga or In), ωB97M-V is off by a mean of 10 kJ/mol (3.1%), and passes the marks that were set beforehand. Those had too few cases like this molecule's fastest channel to check it. Against 5 measured rates of silanes' and aluminium alkyls' eliminations at high pressure, the rates were off by a mean factor of 18.1 in ωB97M-V, 19.8 in PBE0-D3(BJ) and 86.0 in r²SCAN-D4. As free-energy barriers, in ωB97M-V, 8 differences between them of over 0.2 eV (0.68 on average) were 29% off, and 100% had the right sign. So ωB97M-V missed our pass mark (tenfold, with differences under 50% off and 85% right in sign). No transition metal's rate was checked, nor the slowing at low pressure.", "searched": {"starts_of_the_molecule": 16, "channels_ranked_by_the_learned_potential": 7, "saddles_sought": 4, "saddles_that_it_found": 2}, "doubts": ["A molecule with a ring or a multiple bond often falls apart fastest by a shift of hydrogen, a retro-ene step or its ring's opening, which the total lacks.", "Some of these results are doubtful; see the notes after them."], "channels": [{"reaction": "cyclo[CH2CH2CH2CH2CHCH] → chd + H2", "how": "H moves from C to H through a ring of 6 atoms, and the bond between that H and C breaks", "products_less_the_molecule": {"enthalpy_at_298_K_kJ_per_mol": {"ωB97M-V": 118.2, "PBE0-D3(BJ)": 126.4, "r²SCAN-D4": 113.7, "ωB97M(2)": 118.5, "CCSD(T)": 112.6}, "agreement": "They agree on its sign, and span 14 kJ/mol, or 12% of ωB97M-V's.", "the_same_in_plane_waves": {"rev-vdW-DF2": 98.9, "r²SCAN+rVV10": 114.8, "optB88-vdW": 95.8, "RPBE": 90.7}, "PBE0-D3(BJ)_entropy_at_298_K_and_1_bar_J_per_mol_K": 124}, "saddle": {"notes": "It's the lowest of 16 tries with the learned potential, refined in PBE0-D3(BJ). Only the potential's own saddle, which lies close by, was followed downhill to both sides.", "over_the_molecule": {"enthalpy_at_298_K_kJ_per_mol": {"ωB97M-V": 259.9, "PBE0-D3(BJ)": 243.8, "r²SCAN-D4": 229.1, "ωB97M(2)": 261.7, "CCSD(T)": 258.2}, "agreement": "They agree on its sign, and span 33 kJ/mol, or 13% of ωB97M-V's.", "the_same_in_plane_waves": {"rev-vdW-DF2": 215.1, "r²SCAN+rVV10": 229.9, "optB88-vdW": 218.7, "RPBE": 224.1}, "PBE0-D3(BJ)_entropy_at_298_K_and_1_bar_J_per_mol_K": -7}, "in_PBE0-D3(BJ)": {"imaginary_wavenumber_cm⁻¹": 1055, "breaking": [{"bond": "C–H", "length_Å": 1.627, "PBE0_order": 0.31}, {"bond": "C–H", "length_Å": 1.627, "PBE0_order": 0.31}], "forming": [{"bond": "H–H", "length_Å": 0.906, "PBE0_order": 0.59}], "atoms_Å": "C 0.000 0.000 0.000; H 0.706 0.822 0.019; C 0.041 -0.931 -1.038; H 0.778 -0.831 -1.826; C -1.080 -1.723 -1.218; H -1.194 -2.281 -2.142; H -2.116 -0.469 -1.208; C -1.807 -2.268 -0.014; H -1.279 -3.164 0.321; H -2.811 -2.587 -0.298; C -1.851 -1.236 1.137; H -1.344 -1.647 2.014; H -2.879 -1.029 1.442; C -1.157 0.048 0.758; H -2.142 0.135 -0.533; H -1.333 0.900 1.407"}}, "forward_rate_at_300_°C": {"log10_per_s_in_100_Pa_of_N2": {"ωB97M-V": -11.0, "PBE0-D3(BJ)": -9.5, "r²SCAN-D4": -8.2, "ωB97M(2)": -11.2, "CCSD(T)": -10.8}, "in_ωB97M-V": {"at_high_pressure": {"log10_per_s": -11.0, "Arrhenius_energy_kJ_per_mol": 264, "log10_of_the_prefactor_per_s": 13.1}, "log10_of_the_share_of_10_Pa_of_this_reactant_that_this_step_alone_would_split_at_equilibrium": -0.2}}}, {"reaction": "cyclo[CH2CH2CH2CH2CHCH] → cyclo[CH2CH2CH2CHCHCH] + H", "how": "a covalent bond breaks", "products_less_the_molecule": {"enthalpy_at_298_K_kJ_per_mol": {"ωB97M-V": 348.7, "PBE0-D3(BJ)": 330.3, "r²SCAN-D4": 320.7, "ωB97M(2)": 352.9, "CCSD(T)": 350.7}, "agreement": "They agree on its sign, and span 32 kJ/mol, or 9% of ωB97M-V's.", "the_same_in_plane_waves": {"rev-vdW-DF2": 338.8, "r²SCAN+rVV10": 320.9, "optB88-vdW": 335.2, "RPBE": 316.1}, "PBE0-D3(BJ)_entropy_at_298_K_and_1_bar_J_per_mol_K": 120}, "ceiling_on_the_forward_rate_at_300_°C": {"log10_per_s_in_100_Pa_of_N2": {"ωB97M-V": -14.8, "PBE0-D3(BJ)": -13.1, "r²SCAN-D4": -12.3, "ωB97M(2)": -15.2, "CCSD(T)": -15.0}, "in_ωB97M-V": {"at_high_pressure": {"log10_per_s": -14.8, "Arrhenius_energy_kJ_per_mol": 352, "log10_of_the_prefactor_per_s": 17.2}, "log10_of_the_share_of_10_Pa_of_this_reactant_that_this_step_alone_would_split_at_equilibrium": -10.7}}}, {"reaction": "cyclo[CH2CH2CH2CH2CHCH] → cyclo[CH2CH2CHCH2CHCH] + H", "how": "a covalent bond breaks", "products_less_the_molecule": {"enthalpy_at_298_K_kJ_per_mol": {"ωB97M-V": 410.9, "PBE0-D3(BJ)": 393.8, "r²SCAN-D4": 386.8, "ωB97M(2)": 415.2, "CCSD(T)": 413.2}, "agreement": "They agree on its sign, and span 28 kJ/mol, or 7% of ωB97M-V's.", "the_same_in_plane_waves": {"rev-vdW-DF2": 404.4, "r²SCAN+rVV10": 387.0, "optB88-vdW": 400.9, "RPBE": 379.1}, "PBE0-D3(BJ)_entropy_at_298_K_and_1_bar_J_per_mol_K": 132}, "ceiling_on_the_forward_rate_at_300_°C": {"log10_per_s_in_100_Pa_of_N2": {"ωB97M-V": -19.8, "PBE0-D3(BJ)": -18.3, "r²SCAN-D4": -17.6, "ωB97M(2)": -20.2, "CCSD(T)": -20.0}, "in_ωB97M-V": {"at_high_pressure": {"log10_per_s": -19.8, "Arrhenius_energy_kJ_per_mol": 414, "log10_of_the_prefactor_per_s": 17.9}, "log10_of_the_share_of_10_Pa_of_this_reactant_that_this_step_alone_would_split_at_equilibrium": -13.2}}}, {"reaction": "cyclo[CH2CH2CH2CH2CHCH] → cyclo[CCHCH2CH2CH2CH] + H2", "how": "an elimination", "products_less_the_molecule": {"enthalpy_at_298_K_kJ_per_mol": {"ωB97M-V": 298.0, "PBE0-D3(BJ)": 307.6, "r²SCAN-D4": 289.5, "ωB97M(2)": 300.3, "CCSD(T)": 286.3}, "agreement": "They agree on its sign, and span 21 kJ/mol, or 7% of ωB97M-V's.", "the_same_in_plane_waves": {"rev-vdW-DF2": 266.0, "r²SCAN+rVV10": 289.7, "optB88-vdW": 263.7, "RPBE": 258.0}, "PBE0-D3(BJ)_entropy_at_298_K_and_1_bar_J_per_mol_K": 135}, "saddle": "In 48 tries the learned potential found no saddle that joins these, which doesn't show that there is none. It has no rate."}], "these_channels_together": {"conditions": "10 Pa of the vapour in 100 Pa of N2. In ωB97M-V at 300 °C the fastest is cyclo[CH2CH2CH2CH2CHCH] → chd + H2, which has the rate of its saddle. It's for single molecules, with no oligomer counted.", "fastest_of_them_at_300_°C": "the same in every method", "log10_of_the_forward_rate_per_s": {"100 °C": {"ωB97M-V": -23.9, "PBE0-D3(BJ)": -21.6, "r²SCAN-D4": -19.5, "ωB97M(2)": -24.1, "CCSD(T)": -23.6}, "200 °C": {"ωB97M-V": -16.1, "PBE0-D3(BJ)": -14.3, "r²SCAN-D4": -12.7, "ωB97M(2)": -16.3, "CCSD(T)": -15.9}, "300 °C": {"ωB97M-V": -11.0, "PBE0-D3(BJ)": -9.5, "r²SCAN-D4": -8.2, "ωB97M(2)": -11.2, "CCSD(T)": -10.8}, "400 °C": {"ωB97M-V": -7.4, "PBE0-D3(BJ)": -6.1, "r²SCAN-D4": -5.0, "ωB97M(2)": -7.5, "CCSD(T)": -7.3}}, "spread_across_methods_in_powers_of_ten": {"100 °C": 4.6, "200 °C": 3.6, "300 °C": 3.0, "400 °C": 2.5}, "°C_at_which_the_forward_rate_reaches_0.01_per_s": {"ωB97M-V": 635, "PBE0-D3(BJ)": 580, "r²SCAN-D4": 530, "ωB97M(2)": 640, "CCSD(T)": 630}, "°C_at_which_cyclo[CH2CH2CH2CH2CHCH] → chd + H2_alone_would_split_1%_of_10_Pa_of_its_reactant_at_equilibrium": {"ωB97M-V": 150, "PBE0-D3(BJ)": 180, "r²SCAN-D4": 135, "ωB97M(2)": 155, "CCSD(T)": 130}}, "species": [{"species": "cyclo[CH2CH2CH2CH2CHCH]", "spin_in_ωB97M-V": "singlet", "in_PBE0-D3(BJ)": {"bond_lengths_Å": {"C–H": [1.09, 1.1], "C–C": [1.33, 1.5, 1.52]}, "dipole_moment_D": 0.37, "highest_filled_level_eV": -6.85, "orbital_gap_eV": 6.69, "zero_point_energy_kJ_per_mol": 384.8, "entropy_at_298_K_J_per_mol_K": 309, "atoms_Å": "C 0.000 0.000 0.000; H 0.734 0.798 -0.061; C -0.341 -0.655 -1.104; H 0.104 -0.367 -2.052; C -1.314 -1.793 -1.121; H -0.927 -2.595 -1.757; H -2.247 -1.466 -1.598; C -1.597 -2.319 0.279; H -0.741 -2.911 0.620; H -2.459 -2.991 0.264; C -1.824 -1.171 1.250; H -2.100 -1.547 2.238; H -2.665 -0.565 0.896; C -0.583 -0.294 1.347; H 0.176 -0.781 1.973; H -0.820 0.645 1.856"}}, {"species": "cyclo[CH2CH2CH2CHCHCH]", "spin_in_ωB97M-V": "doublet", "in_PBE0-D3(BJ)": {"bond_lengths_Å": {"C–H": [1.08, 1.09, 1.1], "C–C": [1.38, 1.49, 1.52]}, "atoms_Å": "C 0.000 0.000 0.000; H -0.870 -0.644 -0.077; C 0.744 -0.021 1.164; H 0.471 -0.691 1.970; C 1.945 0.850 1.318; H 2.849 0.275 1.069; H 2.066 1.149 2.363; C 1.859 2.079 0.421; H 1.069 2.735 0.802; H 2.792 2.645 0.458; C 1.523 1.699 -1.017; H 2.389 1.201 -1.478; H 1.348 2.597 -1.617; C 0.339 0.795 -1.078; H -0.244 0.749 -1.990"}}, {"species": "H", "spin_in_ωB97M-V": "doublet"}, {"species": "cyclo[CH2CH2CHCH2CHCH]", "spin_in_ωB97M-V": "doublet", "in_PBE0-D3(BJ)": {"bond_lengths_Å": {"C–H": [1.08, 1.09, 1.1], "C–C": [1.33, 1.48, 1.5, 1.53]}, "atoms_Å": "C 0.000 0.000 0.000; H -0.916 -0.549 -0.194; C 0.886 -0.486 0.862; H 0.686 -1.436 1.348; C 2.169 0.204 1.201; H 2.992 -0.262 0.646; H 2.402 0.056 2.260; C 2.110 1.699 0.884; H 3.106 2.143 0.931; H 1.520 2.185 1.680; C 1.474 1.955 -0.430; H 1.808 2.779 -1.048; C 0.199 1.274 -0.760; H 0.142 1.068 -1.837; H -0.661 1.941 -0.570"}}, {"species": "chd", "spin_in_ωB97M-V": "singlet", "in_PBE0-D3(BJ)": {"bond_lengths_Å": {"C–H": [1.08, 1.09, 1.1], "C–C": [1.33, 1.46, 1.5, 1.52]}, "atoms_Å": "C 0.000 0.000 0.000; H 0.050 1.006 0.400; C -1.059 -0.330 -0.946; H -1.884 0.361 -1.071; C -0.996 -1.452 -1.667; H -1.762 -1.681 -2.400; C 0.181 -2.370 -1.533; H -0.088 -3.392 -1.805; H 0.949 -2.053 -2.254; C 0.758 -2.335 -0.123; H 0.102 -2.897 0.558; H 1.725 -2.841 -0.098; C 0.875 -0.931 0.388; H 1.640 -0.699 1.121"}}, {"species": "H2", "spin_in_ωB97M-V": "singlet", "in_PBE0-D3(BJ)": {"bond_lengths_Å": {"H–H": [0.74]}, "atoms_Å": "H 0.000 0.000 0.000; H -0.017 0.678 -0.309"}}, {"species": "cyclo[CCHCH2CH2CH2CH]", "spin_in_ωB97M-V": "singlet", "in_PBE0-D3(BJ)": {"bond_lengths_Å": {"C–C": [1.31, 1.51, 1.52, 1.55], "C–H": [1.08, 1.09]}, "atoms_Å": "C 0.000 0.000 0.000; C 0.572 -0.894 0.773; H 0.127 -1.365 1.641; C 2.072 -0.831 0.575; H 2.348 -1.085 -0.449; H 2.612 -1.504 1.245; C 2.444 0.642 0.890; H 2.317 0.785 1.965; H 3.505 0.797 0.679; C 1.620 1.713 0.126; H 2.233 2.170 -0.657; H 1.345 2.523 0.806; C 0.420 1.099 -0.579; H 0.136 1.442 -1.567"}}], "relaxed_again_in_plane_waves": {"method": "From the same search, relaxed in rev-vdW-DF2 with the spin held, and with vibrations by finite differences. Its entropy is harmonic, at 1 bar, with softer modes raised to 50 cm⁻¹.", "species": [{"species": "cyclo[CH2CH2CH2CH2CHCH]", "in_rev-vdW-DF2": {"spin": "singlet", "entropy_at_298_K_J_per_mol_K": 305, "wavenumbers_cm⁻¹_(imaginary_as_negative)": "163 273 389 443 488 631 708 798 816 869 896 901 961 991 1026 1052 1059 1120 1122 1210 1228 1252 1310 1322 1323 1338 1380 1419 1425 1439 1446 1660 2894 2895 2917 2926 2943 2944 2973 2974 3040 3062"}}]}, "notes_on_the_results": {"doubts": ["The total lacks cyclo[CH2CH2CH2CH2CHCH] → cyclo[CCHCH2CH2CH2CH] + H2, which has no rate but may be faster."]}, "run_times": ["search over shapes, conformers and spins, with the learned potential OrbMol-v2, 6 runs (2 to 16 atoms): 13 to 27 s each on 4 vCPUs (AMD EPYC).", "rev-vdW-DF2 relaxations and vibrations in plane waves, in the DFT code (16 atoms): 602 s on 8 vCPUs (AMD EPYC).", "single points in four functionals in plane waves, in the DFT code, 9 runs (1 to 16 atoms): 44 to 196 s each on 8 vCPUs (AMD EPYC).", "PBE0-D3(BJ) relaxations and vibrations, in the DFT code, 7 runs (1 to 16 atoms): 3 to 96 s each on 4 vCPUs (AMD EPYC).", "single points in four functionals, with PBE0's charges and bond orders, in the DFT code, 8 runs (1 to 16 atoms): 4 to 106 s each on 4 vCPUs (AMD EPYC).", "survey of the ways to fall apart, with the learned potential OrbMol-v2 (16 atoms): 47 s on 4 vCPUs (AMD EPYC).", "CCSD(T) in a triple-zeta basis, and MP2 in a quadruple-zeta one, in the DFT code, 6 runs (14 to 16 atoms): 28 to 279 s each on 16 vCPUs (AMD EPYC).", "CCSD(T) in a triple-zeta basis, and MP2 in a quadruple-zeta one, in the DFT code, 2 runs (1 to 2 atoms): 2 to 3 s each on 4 vCPUs (AMD EPYC).", "search for a saddle point, with the learned potential OrbMol-v2, 4 runs (16 atoms): 104 to 338 s each on 4 vCPUs (AMD EPYC).", "PBE0-D3(BJ) saddle search and vibrations, in the DFT code (16 atoms): 81 s on 4 vCPUs (AMD EPYC)."]}